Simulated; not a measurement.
{"formula": "Ni2V2O7", "space_group": "C2/m", "property": "Bader charges", "method": {"name": "r²SCAN+U (U = 2.4 eV on Ni and 1 eV on V), with Bader's analysis of the density", "program": "our DFT code", "known_error": "In our tests on over 100 crystals, our DFT code's and VASP's mean charges of an element differed by 0.01 e in the median, and by about 0.3 e at most, in perchlorates, where our DFT code's match a calculation with all the electrons."}, "notes": ["Sites are numbered by element in the order of the structure's list, and are given only where an element's atoms differ by 0.05 e or more.", "A Bader charge is not an oxidation state: in a salt it's usually smaller, and in an alloy it also counts how the atoms share the space.", "Our own script averages the atoms' charges, and gives any maximum of the density on a bond between two like atoms of a non-metal or metalloid to those atoms.", "The remaining notes are on the crystal's structure and ground state.", "In our tests on oxides of divalent Mn or Ni, the gap in r²SCAN with a U was mostly too narrow, by up to 1.8 eV.", "r²SCAN+U can choose the wrong magnetic order, or give one to a crystal that really has none."], "values": {"mean_charges_e": {"Ni": 1.42, "V": 2.34, "O": -1.07}, "charges_of_unlike_sites_e": {"O1": -1.0, "O2": -1.15, "O3": -1.05}, "mean_basin_volumes_Å3": {"Ni": 9.5, "V": 6.9, "O": 13.9}}, "structure": {"cell": {"a": 6.245, "b": 8.577, "c": 4.94, "beta": 101.1}, "sites": [["Ni", "4g", 0, 0.317, 0], ["V", "4i", 0.249, 0, 0.3936], ["O", "2c", 0, 0, 0.5], ["O", "4i", 0.4181, 0, 0.7247], ["O", "8j", 0.2311, 0.1675, 0.2061]], "relaxed_in": "r²SCAN+U (U = 2.4 eV on Ni and 1 eV on V)", "starting_structure": "a calculated one from the Open Quantum Materials Database"}, "ground_state": {"method": "r²SCAN+U", "program": "our DFT code", "energy_above_hull_meV_per_atom": 51, "magnetic_order": "antiferromagnetic"}, "notes_on_the_results": {"notes": ["The remaining notes are on the crystal's structure and ground state.", "The crystal lies 51 meV per atom above another structure of this formula, a measured one (COD 9007601) in space group P2_1/c."]}, "run_times": {"this_property": ["Our DFT code, r²SCAN+U single point with Bader charges (22 atoms, 144 k-points, spin-polarised): 47 s on 16 vCPUs (AMD EPYC)."]}}